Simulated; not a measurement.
{"formula": "FeRhS4", "space_group": "P2_1/c", "property": "relaxed structure and formation energy", "method": {"name": "r²SCAN", "program": "dft", "known_error": "On magnetic metals in our tests, it missed measured formation enthalpies by 0.08 eV per atom and volumes by 2% on average. Its competing phases and elements may have used any of our builds. Put on one zero, their energies agreed within 0.13 meV per atom in nine of ten, but about one magnetic run in fifty ended in another state."}, "notes": ["A learned potential took the relaxation's first steps, and DFT finished it. No distortion of lower symmetry was looked for, except any that an order of spins or orbitals brings, so the crystal may be unstable against one.", "The hull is built from a list of measured and predicted phases of these elements, in the same method. Most of those were relaxed by a learned potential and then loosely by DFT, which in a few left the potential's cell as it was.", "In our tests the cohesive energies of 22 transition metals missed by 0.4 eV per atom on average, and a compound carries its elements' errors in proportion.", "The states at the Fermi level are averaged over about 0.1 eV.", "A label such as S1 counts that element's sites, in the structure's order.", "Our list of phases has no other structure of this formula, so none was compared.", "Without a U, r²SCAN can turn an insulating sulfide or selenide with moments into a metal, as r²SCAN did GaV₄S₈ in our tests, though most such metals had no gap in HSE06 either."], "caution": "Some of these results are doubtful; see the notes after them.", "structure": {"cell": {"a": 5.564, "b": 5.561, "c": 5.561, "beta": 90.39}, "sites": [["Fe", "2a", 0, 0, 0], ["Rh", "2d", 0.5, 0, 0.5], ["S", "4e", 0.1039, 0.1208, 0.6214], ["S", "4e", 0.3747, 0.6078, 0.6072]], "relaxed_in": "r²SCAN", "before_relaxation": {"source": "a calculated one, made by putting other elements into a structure from the Materials Project or the Crystallography Open Database and relaxing it with the learned potential PET-OMat", "space_group": "P2_1/c", "cell": {"a": 5.57, "b": 5.573, "c": 5.573, "beta": 90.26}, "sites": [["Fe", "2a", 0, 0, 0], ["Rh", "2d", 0.5, 0, 0.5], ["S", "4e", 0.1054, 0.1213, 0.6214], ["S", "4e", 0.3747, 0.6079, 0.6078]]}}, "values": {"formation_energy_eV_per_atom": -0.479, "energy_above_hull_meV_per_atom": 64, "cohesive_energy_eV_per_atom": 4.13, "band_gap_eV": 0.0, "states_at_fermi_level_per_eV_per_atom": 0.46, "unenhanced_sommerfeld_coefficient_mJ_per_K2_per_mol_of_atoms": 1.09, "density_g_per_cm3": 5.54, "volume_Å3_per_atom": 14.34, "magnetic_order": "ferromagnetic", "kind_of_order_is_decided_in_this_method": true, "net_moment_μB_per_formula_unit": 0.86, "dimensions_of_bonding": 3, "is_polar": false, "nearest_neighbours_Å": {"S–S": 2.2, "Fe–S": 2.25, "Rh–S": 2.37}, "neighbours": {"Fe": "6 S (2 at 2.25 and 4 at 2.29 Å) [FeS₆ octahedron, angles 85 to 95°]", "Rh": "6 S (4 at 2.37 and 2 at 2.40 Å) [RhS₆ octahedron, angles 85 to 95°]", "S1": "1 S at 2.22 Å, 2 Fe at 2.29 Å and 1 Rh at 2.40 Å", "S2": "1 S at 2.20 Å, 1 Fe at 2.25 Å and 2 Rh at 2.37 Å"}, "shortest_distances_of_other_pairs_Å": {"Fe–Rh": 3.92, "Fe–Fe": 3.93, "Rh–Rh": 3.93}, "lowest_mixture_of_other_formulas": [{"formula": "FeS2", "space_group": "Pnnm", "share_of_atoms": 0.5, "formation_energy_eV_per_atom": -0.518, "structure_is_from": "the Materials Project"}, {"formula": "RhS2", "space_group": "Pnma", "share_of_atoms": 0.5, "formation_energy_eV_per_atom": -0.568, "structure_is_by_analogy": true}], "energy_above_that_mixture_meV_per_atom": 64}, "notes_on_the_results": {"notes": ["Through its 6 S, Fe shares corners with 4 Fe (Fe–S–Fe 119°) and 8 Rh. Through its 6 S, Rh shares corners with 8 Fe and 4 Rh (Rh–S–Rh 112°).", "The formation energy is relative to ferromagnetic bcc Fe, fcc Rh and orthorhombic S₈.", "The FeS₂ in the mixture lies 11 meV per atom below its usual form, which is in space group Pa-3 (COD 7700358).", "The relaxed crystal is itself among the listed phases, one built by analogy with a form of CoRhS₄.", "DFT often gives a metal weak moments that the real one lacks, so this one's may not be real."]}, "run_times": {"relaxation_and_ground_state": ["r²SCAN single point, 2 runs (12 atoms): 18 s (48 k-points, spin-polarised) and 19 s (250 k-points, light settings) on 4 vCPUs (AMD EPYC).", "r²SCAN single point, 29 runs: from 10 s (12 atoms, 256 k-points, spin-polarised, light settings) to 43 s (24 atoms, 128 k-points, spin-polarised, light settings) on 16 vCPUs (AMD EPYC), summing to 11 min.", "r²SCAN relaxation, 14 runs: from 14 s (12 atoms, 250 k-points, 6 steps) to 2.7 min (24 atoms, 120 k-points, spin-polarised, 8 steps) on 16 vCPUs (AMD EPYC), summing to 19 min.", "r²SCAN single point (12 atoms, 250 k-points, spin-polarised, light settings): 61 s on 16 vCPUs (AMD EPYC).", "r²SCAN single point with band energies (12 atoms, 500 k-points, bands at 334 k-points, spin-polarised): 39 s on 16 vCPUs (AMD EPYC).", "Together these used 8.5 vCPU-hours."]}}